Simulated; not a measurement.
{"formula": "PtIn6Ge2O9", "space_group": "Fm-3m", "property": "Seebeck coefficient against doping and temperature", "of": {"carriers": "electrons"}, "method": {"name": "Boltzmann equation at a constant relaxation time, on r²SCAN's bands with spin–orbit coupling", "program": "The DFT code and BoltzTraP2 26.3.1"}, "notes": ["BoltzTraP2 interpolated the bands from 60 k-points that symmetry leaves distinct, and misses further points near the edges by about 1 meV.", "Each mass is that of one parabolic band with as many electrons and the same conductivity or Seebeck coefficient.", "While one sign of carrier conducts, the coefficient depends on how the relaxation time changes with energy, and not on its length. The second set of values has scattering in proportion to the density of states, which in doped crystals missed measurements by more, nearly always falling short, and sometimes had the wrong sign.", "The highest power factor is sought among the dopings of 10¹⁷ to 10²¹ per cm³ that give the coefficient the carriers' own sign, and leave the Fermi level within 0.5 eV of the gap.", "Doping only moves the Fermi level in the static crystal's bands, which is crude at 10²¹ per cm³. Phonon drag and polarons are left out, and whether the crystal can be so doped or so heated isn't calculated.", "The remaining notes are on the crystal's structure and ground state.", "The gap of an oxide of Zn, Cd, In or tetravalent Sn in r²SCAN is often half the real one."], "caution": "Some of these results are doubtful; see the notes after them.", "structure": {"cell": {"a": 10.1}, "sites": [["Pt", "4a", 0, 0, 0], ["In", "24e", 0.2615, 0, 0], ["Ge", "8c", 0.25, 0.25, 0.25], ["O", "4b", 0.5, 0.5, 0.5], ["O", "32f", 0.3504, 0.3504, 0.3504]], "relaxed_in": "r²SCAN", "starting_structure": "a measured one from the Crystallography Open Database"}, "values": {"net_doping_per_cm3": [1e+18, 1e+19, 1e+20, 1e+21], "seebeck_coefficient_microvolt_per_K": {"300 K": [-352, -204, -95, -26], "600 K": [-518, -328, -164, -51], "900 K": [-592, -396, -214, -73]}, "seebeck_coefficient_with_scattering_by_density_of_states_microvolt_per_K": {"300 K": [-220, -56, -42, -1], "600 K": [-362, -178, -74, -12], "900 K": [-455, -263, -114, -27]}, "conductivity_over_relaxation_time_1e18_per_ohm_m_s": {"300 K": [0.13, 1.2, 9.0, 64], "600 K": [0.099, 0.96, 8.5, 62], "900 K": [0.085, 0.84, 7.9, 59]}, "fermi_level_above_the_conduction_band_bottom_eV": {"300 K": [-0.02, 0.05, 0.16, 0.45], "600 K": [-0.14, -0.02, 0.13, 0.44], "900 K": [-0.29, -0.11, 0.09, 0.43]}, "conductivity_mass_in_electron_masses": {"300 K": [0.21, 0.24, 0.31, 0.44], "600 K": [0.29, 0.29, 0.33, 0.46], "900 K": [0.33, 0.33, 0.36, 0.48]}, "seebeck_mass_in_electron_masses": {"300 K": [0.33, 0.46, 0.73, 0.87], "600 K": [0.6, 0.64, 0.75, 0.86], "900 K": [0.72, 0.73, 0.78, 0.84]}, "highest_power_factor_over_relaxation_time_1e10_W_per_m_K2_s": {"300 K": 8.2, "600 K": 24, "900 K": 42}, "doping_at_that_power_factor_per_cm3": {"300 K": 8e+19, "600 K": 2e+20, "900 K": 3e+20}, "seebeck_coefficient_at_that_power_factor_microvolt_per_K": {"300 K": -106, "600 K": -127, "900 K": -140}, "gap_of_these_bands_eV": 1.93}, "ground_state": {"method": "r²SCAN", "program": "dft", "energy_above_hull_meV_per_atom": 0, "magnetic_order": "none"}, "notes_on_the_results": {"notes": ["The bands have a gap of 1.93 eV, against a gap of 2.02 eV without spin–orbit coupling.", "Within 0.3 eV of their bottom, the conduction bands have minima at Γ (one valley) and at X (3 valleys, 0.08 eV higher). Valleys with a barrier of under 15 meV between them count as one."], "on_the_method": {"known_error": "In our only tests with gaps over 1 eV in r²SCAN, on three oxides and TiCoSb, whose gaps reach 2.2 eV, it fell short of all 14 measured coefficients, typically by a third."}}, "run_times": {"this_property": ["r²SCAN+SOC single point with band energies, 3 runs (18 atoms, 4×4×4 k-mesh): from 14 s (bands at 16 k-points) to 29 s (bands at 57 k-points) on 16 vCPUs (AMD EPYC), summing to 62 s.", "BoltzTraP2, band interpolation and Boltzmann transport (18 atoms, 4 bands, 60 irreducible k-points): 5 s on 4 vCPUs (AMD EPYC).", "BoltzTraP2, band interpolation and search for valleys (18 atoms, 4 bands, 60 irreducible k-points): 3 s on 4 vCPUs (AMD EPYC).", "Together these used 17 vCPU-minutes."]}}